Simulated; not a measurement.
{"formula": "Sr3(AsO4)2", "space_group": "R-3m", "property": "infrared spectrum", "method": {"name": "r²SCAN, from the harmonic vibrations at Γ and the Born charges", "program": "dft", "known_error": "In our tests of r²SCAN on 200 measured infrared and Raman lines of 41 crystals, half of the frequencies were within 1.6% and nine in ten within 7%, soft ones worst, but no intensity was compared with a measurement."}, "notes": ["By symmetry, the optical modes are 5A1g + 6Eg, seen in Raman spectra alone; 5A2u + 6Eu, seen in infrared spectra alone; and A1u + A2g, seen in neither.", "Only a few kinds of bond are examined in naming a mode's motion, so it may also stretch others.", "The lines are at their harmonic, transverse frequencies, and a negative one is imaginary. Stability away from Γ wasn't calculated. Intensities are areas, averaged over directions and for a mole of the formula as it's written. A relative one has the largest as 100, and is null where symmetry forbids the line. Brackets give the direction of the field that is absorbed. Only the main shares of the kinetic energy are given.", "The remaining notes are on the crystal's structure and ground state.", "The gap in r²SCAN is typically 20 to 30% too narrow, by our tests."], "caution": "Some of these results are doubtful; see the notes after them.", "values": {"infrared_active_lines": 11, "strongest_line_cm-1": 803, "its_intensity_km_per_mol": 2251, "total_intensity_km_per_mol": 6667, "highest_polar_longitudinal_frequency_cm-1": 934, "lines": [{"frequency_cm-1": -25, "symmetry": "A2g", "relative_intensity": null, "raman_active": false, "kinetic_energy": "O 100%", "motion": "turns AsO₄ groups"}, {"frequency_cm-1": 32, "symmetry": "Eu (⊥ c)", "relative_intensity": 13, "raman_active": false, "kinetic_energy": "Sr 58%, O 39%"}, {"frequency_cm-1": 97, "symmetry": "Eu (⊥ c)", "relative_intensity": 34, "raman_active": false, "kinetic_energy": "Sr 67%, O 22%"}, {"frequency_cm-1": 102, "symmetry": "A1u", "relative_intensity": null, "raman_active": false, "kinetic_energy": "O 100%", "motion": "turns AsO₄ groups"}, {"frequency_cm-1": 119, "symmetry": "Eg", "relative_intensity": null, "raman_active": true, "kinetic_energy": "Sr 61%, As 20%, O 19%"}, {"frequency_cm-1": 132, "symmetry": "A1g", "relative_intensity": null, "raman_active": true, "kinetic_energy": "Sr 70%, As 22%"}, {"frequency_cm-1": 133, "symmetry": "Eg", "relative_intensity": null, "raman_active": true, "kinetic_energy": "Sr 36%, As 34%, O 30%", "motion": "shifts AsO₄ groups"}, {"frequency_cm-1": 172, "symmetry": "A2u (∥ c)", "relative_intensity": 3, "raman_active": false, "kinetic_energy": "Sr 80%, As 15%"}, {"frequency_cm-1": 184, "symmetry": "Eg", "relative_intensity": null, "raman_active": true, "kinetic_energy": "O 96%", "motion": "turns AsO₄ groups"}, {"frequency_cm-1": 191, "symmetry": "Eu (⊥ c)", "relative_intensity": 6, "raman_active": false, "kinetic_energy": "O 71%, Sr 25%", "motion": "turns AsO₄ groups"}, {"frequency_cm-1": 203, "symmetry": "A2u (∥ c)", "relative_intensity": 18, "raman_active": false, "kinetic_energy": "Sr 69%, O 16%"}, {"frequency_cm-1": 207, "symmetry": "A1g", "relative_intensity": null, "raman_active": true, "kinetic_energy": "As 46%, Sr 29%, O 26%", "motion": "shifts AsO₄ groups"}, {"frequency_cm-1": 318, "symmetry": "Eg", "relative_intensity": null, "raman_active": true, "kinetic_energy": "O 98%", "motion": "bends AsO₄ groups"}, {"frequency_cm-1": 359, "symmetry": "Eu (⊥ c)", "relative_intensity": 20, "raman_active": false, "kinetic_energy": "O 81%, As 19%", "motion": "bends AsO₄ groups"}, {"frequency_cm-1": 375, "symmetry": "Eu (⊥ c)", "relative_intensity": 13, "raman_active": false, "kinetic_energy": "O 83%, As 16%", "motion": "bends AsO₄ groups"}, {"frequency_cm-1": 383, "symmetry": "A2u (∥ c)", "relative_intensity": 32, "raman_active": false, "kinetic_energy": "O 74%, As 24%", "motion": "bends AsO₄ groups"}, {"frequency_cm-1": 397, "symmetry": "Eg", "relative_intensity": null, "raman_active": true, "kinetic_energy": "O 76%, As 23%", "motion": "bends AsO₄ groups"}, {"frequency_cm-1": 486, "symmetry": "A1g", "relative_intensity": null, "raman_active": true, "kinetic_energy": "O 87%", "motion": "bends AsO₄ groups"}, {"frequency_cm-1": 800, "symmetry": "Eg", "relative_intensity": null, "raman_active": true, "kinetic_energy": "O 80%, As 20%", "motion": "stretches As–O antisymmetrically"}, {"frequency_cm-1": 803, "symmetry": "Eu (⊥ c)", "relative_intensity": 100, "raman_active": false, "kinetic_energy": "O 79%, As 21%", "motion": "stretches As–O antisymmetrically"}, {"frequency_cm-1": 825, "symmetry": "A2u (∥ c)", "relative_intensity": 24, "raman_active": false, "kinetic_energy": "O 92%", "motion": "stretches As–O"}, {"frequency_cm-1": 840, "symmetry": "A1g", "relative_intensity": null, "raman_active": true, "kinetic_energy": "O 92%", "motion": "stretches As–O"}, {"frequency_cm-1": 858, "symmetry": "A1g", "relative_intensity": null, "raman_active": true, "kinetic_energy": "O 88%", "motion": "stretches As–O"}, {"frequency_cm-1": 876, "symmetry": "A2u (∥ c)", "relative_intensity": 33, "raman_active": false, "kinetic_energy": "O 90%", "motion": "stretches As–O"}]}, "structure": {"cell": {"a": 5.588, "c": 20.064}, "sites": [["Sr", "3a", 0, 0, 0], ["Sr", "6c", 0, 0, 0.2033], ["As", "6c", 0, 0, 0.4062], ["O", "6c", 0, 0, 0.3226], ["O", "18h", 0.1649, 0.8351, 0.5656]], "relaxed_in": "r²SCAN", "starting_structure": "a calculated one from the Materials Project"}, "ground_state": {"method": "r²SCAN", "program": "dft", "energy_above_hull_meV_per_atom": 0, "magnetic_order": "none"}, "notes_on_the_results": {"notes": ["The Born charges, as means over directions and each element's atoms, are 2.64 for Sr, 3.28 for As and −1.81 for O. A line's dipole needn't follow from the mean Born charges, since their principal values run from −2.61 to −1.35 for O.", "The polar mode at 32 cm⁻¹ is so soft that a small error in the forces would move it far.", "The lowest vibration at Γ, at 25i cm⁻¹, is too near zero to tell whether the crystal would distort.", "The remaining notes are on the crystal's structure and ground state.", "Learned potentials relaxed some other structures of this formula and put them higher, and DFT didn't calculate them, so one may still be lower."]}, "run_times": {"this_property": ["r²SCAN DFPT Γ-point phonons, permittivity and Born charges with their ground state (13 atoms, 4×4×4 k-mesh, further k-points of its own for the field's response): 43 s on 4 vCPUs (AMD EPYC)."]}}